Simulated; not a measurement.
{"material": "amorphous Si₀.₆B₀.₄O₀.₇₂N₀.₇₂ on 4H-SiC", "family": "amorphous insulators on GaN and silicon carbide", "design": {"channel": "4H-SiC", "host": "Si", "guest": "B", "share": 0.4, "nitrogen": 0.5}, "what": "band alignment of amorphous Si₀.₆B₀.₄O₀.₇₂N₀.₇₂ on 4H-SiC(0001)", "method": "The line-up is the mean of 10 stacks in r²SCAN, and the insulator's edges are the median of 6 vibrating cells in dielectric-dependent PBE0. All were quenched with the learned potential PET-MAD. The channel's edges are HSE06's, with spin–orbit coupling. The code is our DFT code, but for the channel's lattice and spin–orbit shift and the permittivity, which are VASP's. The interfaces are abrupt, with no interlayer. A stack has a gap if r²SCAN gives it over 0.3 eV at its one k-point. The others are averaged in, and the barriers are unsound if they are the majority. The optical permittivity is from r²SCAN in VASP.", "check_against_measurements": {"summary": "Barriers for holes were compared with 18 photoemission values from three groups, mostly of simple oxides on GaN. A change of insulator within one group's values was 0.63 eV off, against 1.03 eV for predicting no change, but among the metal oxides alone it was hardly better than predicting no change. Barriers for electrons failed the same check (1.6 eV off, no better than no change), and oxynitrides, the interface's own dipole and the other properties are unchecked.", "properties": {"barrier for holes": {"bar": "missed, with an error in a change of 0.63 eV, where 0.5 was allowed and predicting no change gives 1.03", "least_change_taken_as_resolved": "0.65 eV"}}, "failed": {"barrier for electrons": "an error in a change of 1.63 eV, against a bar of 0.50 and 1.60 for predicting no change"}}, "known_limit": "Against 12 measured cases on GaN and SiC, ten of this method's conduction edges were within about 0.8 eV, as often high as low. MgO's was about 3 eV too low, and that of an oxide of Al and Ti 1.5 eV too high. So a change in the barrier for electrons between insulators was no better than predicting none.", "caveats": ["By our own rule, a cell is partly crystallised if its cations' strongest Bragg peak is over half a perfect crystal's. Glassy ones have 0.15 to 0.4 of it, and some lie between.", "The hybrid's gaps of these glasses can miss those of real films by about 2 eV either way. Silica's is 9.9 eV against a measured 8.9 (Afanas'ev and Stesmans, 2000), and MgO's barriers on GaN are 2.3 eV for holes and 0.1 for electrons, against a measured 1.2 and 2.8 (Supardan and colleagues, 2019)."], "against_photoemission": "This very pair wasn't compared. In the check's SiO₂ on 4H-SiC, the insulator's conduction edge over the channel's valence edge is 0.13 eV above one group's measured value, and the barrier for holes is 0.88 eV above one group's measured value. Nitrogen moves the valence edge, and this design may miss by another amount.", "percent_of_stacks_with_a_gap": 70.0, "channel_gap_ev": 3.137, "values": {"electron_barrier_ev": 2.996, "hole_barrier_ev": 0.608, "insulator_gap_ev": 6.741, "density_g_cm3": 2.276, "optical_permittivity": 2.76}, "standard_errors_of_sampling": {"electron_barrier_ev": 0.177, "hole_barrier_ev": 0.143, "insulator_gap_ev": 0.127, "density_g_cm3": 0.041, "optical_permittivity": 0.036}, "partly_crystallised_but_counted_with_the_rest": {"stacks": "0 of 10", "cells_of_the_glass": "0 of 6"}, "definitions": "The barrier for holes is the channel's valence edge less the insulator's, and that for electrons is the insulator's conduction edge less the channel's. By our own rule, the glass's valence edge passes over one filled level for every 20 anions, which in oxides usually puts it 0.2 to 0.7 eV under the highest, and with nitrogen can put it further. Its conduction edge passes over up to as many empty levels that are spread over fewer than ten atoms.", "run_times": ["r²SCAN and HSE06 on the channel's crystal in our DFT code (8 atoms): 8 s on 16 vCPUs (Intel Xeon).", "melt, quench and vibrations of the glass with PET-MAD, 6 runs (134 atoms): 2,565 to 3,136 s each on 4 vCPUs (AMD EPYC).", "r²SCAN relaxation of the glass in our DFT code, 6 runs (134 atoms): 119 to 272 s each on 16 vCPUs (AMD EPYC).", "levels of the glass in our DFT code, once with HSE06 and twice with dielectric-dependent PBE0, 6 runs (134 atoms): 158 to 208 s each on 16 vCPUs (AMD EPYC).", "melt and quench of the insulator on the channel with PET-MAD, 10 runs (307 atoms): 1,135 to 2,115 s each on 16 vCPUs (AMD EPYC, Intel Xeon).", "r²SCAN relaxation of the stack in our DFT code, 10 runs (403 atoms): 185 to 526 s each on 16 vCPUs (AMD EPYC, Intel Xeon)."]}